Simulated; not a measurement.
{"formula": "Sr6YRh(BO3)6", "space_group": "R-3", "property": "electric field gradients and quadrupole couplings", "method": {"name": "r²SCAN", "program": "dft", "known_error": "In our tests on 74 crystals, 83 quadrupole couplings of various elements lay typically 10% from the measured ones, and within 25% four times in five, though small ones can be far off."}, "notes": ["The gradients are for atoms at rest. Vzz is the tensor's principal value of largest size. A coupling is the size of eQVzz/h, for the isotope's tabulated quadrupole moment Q (Stone, IAEA, INDC(NDS)-0833, 2021). A site's number counts its element's sites in the structure's order.", "The remaining notes are on the crystal's structure and ground state.", "In our tests on compounds of Rh, Ir, Pd, Pt or Au with oxygen or a halogen, the gap in r²SCAN was typically 30 to 50% narrower than HSE06's, which may itself be too wide."], "caution": "Some of these results are doubtful; see the notes after them.", "structure": {"cell": {"a": 12.231, "c": 9.115}, "sites": [["Sr", "18f", 0.0427, 0.4708, 0.3034], ["Y", "3a", 0, 0, 0], ["Rh", "3b", 0, 0, 0.5], ["B", "18f", 0.0562, 0.1928, 0.2408], ["O", "18f", 0.0071, 0.2631, 0.1873], ["O", "18f", 0.0322, 0.8726, 0.1534], ["O", "18f", 0.0419, 0.1631, 0.3895]], "relaxed_in": "r²SCAN", "starting_structure": "a calculated one from the Materials Cloud three-dimensional crystals database, as copied in the data set Massive Atomic Diversity"}, "values": {"sites": {"Sr": {"Vzz_1e21_V_per_m2": 5.08, "asymmetry": 0.98, "isotope": "87Sr", "quadrupole_coupling_size_MHz": 37.5, "highest_NQR_line_MHz": 5.73}, "Y": {"Vzz_1e21_V_per_m2": -4.95, "asymmetry": 0.0}, "Rh": {"Vzz_1e21_V_per_m2": -1.42, "asymmetry": 0.0}, "B": {"Vzz_1e21_V_per_m2": 2.66, "asymmetry": 0.21, "Vzz_axis": "at 89° to its shortest bond (to O)", "isotope": "11B", "quadrupole_coupling_size_MHz": 2.61, "highest_NQR_line_MHz": 1.32}, "O1": {"Vzz_1e21_V_per_m2": -5.93, "asymmetry": 0.49, "isotope": "17O", "quadrupole_coupling_size_MHz": 3.67, "highest_NQR_line_MHz": 1.06}, "O2": {"Vzz_1e21_V_per_m2": -5.65, "asymmetry": 0.79, "isotope": "17O", "quadrupole_coupling_size_MHz": 3.5, "highest_NQR_line_MHz": 0.958}, "O3": {"Vzz_1e21_V_per_m2": 8.46, "asymmetry": 0.72, "isotope": "17O", "quadrupole_coupling_size_MHz": 5.24, "highest_NQR_line_MHz": 1.45}}}, "ground_state": {"method": "r²SCAN", "program": "dft", "energy_above_hull_meV_per_atom": 0, "magnetic_order": "none"}, "notes_on_the_results": {"notes": ["By Löwdin's projections, B's p orbital along the axis of Vzz holds 0.56 electrons, and the two across it 0.65 each on average. These counts move charge from anions to cations, so they compare only between sites with like neighbours, and to about 0.03 electron. So small an imbalance says little about the gradient.", "Where the asymmetry is near 1, Vzz's sign and axis say little."]}, "run_times": {"this_property": ["r²SCAN single point with electric field gradients (32 atoms, 100 k-points): 7 s on 16 vCPUs (AMD EPYC).", "r²SCAN single point (32 atoms, 100 k-points): 16 s on 16 vCPUs (AMD EPYC).", "Together these used 6.1 vCPU-minutes."]}}